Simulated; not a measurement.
{"formula": "Cu4SbP10", "space_group": "R3m", "property": "orbital make-up of the electronic states", "method": {"name": "r²SCAN, with Löwdin's projections of the states", "program": "our DFT code", "known_error": "In our tests on 61 crystals, our DFT code and VASP agreed within 0.05 eV on a centre and 1 point on a share nine times in ten, but another choice of orbitals often changes a share by 10 to 60% of itself, and typically moves a centre by 0.1 eV, or by 0.3 for an early metal's d and 0.7 for a metal's p."}, "notes": ["Our DFT code projects the states on free atoms' orbitals, made orthogonal by Löwdin's method, and our own script averages over energy, so counts and shares are approximate.", "A shell's centre is the mean energy of the middle 80% of its filled states, over all its element's atoms, and its marks are the means around their 10% and 90% points. Its count includes its share of the bonds, so a formally empty shell has one too.", "Energies are from the Fermi level, and states are counted down to −12 eV, or −17 for Sb 5s, Sb 5p and P 3p. A shell may have gaps between its marks, so its centre is a mean and needn't be a level. Weight in a distant band can pull a mark far out, and the centre too.", "Densities of states are of both spins, and are converged to about 5%, except beside narrow peaks and in dips. Those at the Fermi level are averaged over about 0.1 eV, so beside a steep edge they take in its tail.", "The rest of the states lies in shells that aren't named, such as most elements' outer s, or in no orbital, as between the atoms. Most metals' empty p shells aren't projected on, so their neighbours' counts and shares take in part of that weight.", "These states are calculated without spin–orbit coupling, which would split Sb 5p."], "structure": {"cell": {"a": 7.277, "c": 17.674}, "sites": [["Cu", "3a", 0, 0, 0], ["Cu", "9b", 0.1668, 0.8332, 0.4627], ["Sb", "3a", 0, 0, 0.564], ["P", "3a", 0, 0, 0.1271], ["P", "9b", 0.1618, 0.8382, 0.3354], ["P", "9b", 0.1692, 0.8308, 0.9584], ["P", "9b", 0.1703, 0.8297, 0.835]], "relaxed_in": "r²SCAN", "starting_structure": "a calculated one, made by putting other elements into a structure from the Materials Project or the Crystallography Open Database and relaxing it with the learned potential PET-OMat"}, "values": {"filled_shells": {"Cu 3d": {"electrons_per_atom": 9.7, "centre_eV": -3.54, "lower_mark_eV": -4.9, "upper_mark_eV": -2.2}, "Sb 5s": {"electrons_per_atom": 1.8, "centre_eV": -9.65, "lower_mark_eV": -11.5, "upper_mark_eV": -3.9}, "Sb 5p": {"electrons_per_atom": 3.1, "centre_eV": -3.79, "lower_mark_eV": -7.3, "upper_mark_eV": -0.9}, "P 3p": {"electrons_per_atom": 3.6, "centre_eV": -5.01, "lower_mark_eV": -10.3, "upper_mark_eV": -1.6}}, "states_at_the_fermi_level_per_eV_per_atom": 0.2, "mean_states_per_eV_per_atom_in_ranges_from_the_fermi_level": {"−1.5 to 0 eV": 0.23, "−0.3 to 0 eV": 0.17, "0 to 0.3 eV": 0.16, "0 to 1.5 eV": 0.28}, "shares_at_the_fermi_level_percent": {"P 3p": 36, "Sb 5p": 32, "Cu 3d": 9, "Sb 5s": 2, "the rest": 20}, "states_at_the_fermi_level_per_eV_per_atom_of_its_element": {"Cu 3d": 0.068, "Sb 5s": 0.064, "Sb 5p": 0.95, "P 3p": 0.11}}, "ground_state": {"method": "r²SCAN", "program": "our DFT code", "energy_above_hull_meV_per_atom": 25, "magnetic_order": "none"}, "notes_on_the_results": {"notes": ["Within 1.5 eV of the Fermi level the density of states, per eV and atom and averaged over about 0.1 eV, is highest (0.68) at the lower end of that range. Within 1.5 eV of the Fermi level it is lowest (0.018) at −0.65 eV."]}, "run_times": {"this_property": ["Our DFT code, r²SCAN single point with density of states (15 atoms, 6×6×6 k-mesh, 11×11×11 k-mesh for the density of states): 31 s on 16 vCPUs (AMD EPYC)."]}}